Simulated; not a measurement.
{"formula": "BaO", "space_group": "Fm-3m", "property": "the gap in a hybrid whose exact exchange follows the crystal's screening at every distance", "method": {"name": "a range-separated dielectric-dependent hybrid, starting from the crystal as relaxed in r²SCAN", "program": "dft", "run_in": "DD-RSH-CAM with spin–orbit coupling", "in_general": "DD-RSH-CAM (Chen et al., 2018, Phys. Rev. Materials 2, 073803) has full exact exchange at short range, and at long range a share 1/ε∞, by r²SCAN. Elements beyond Ni bring spin–orbit coupling, except beside some lanthanides. Zero-point motion is omitted. On 37 semiconductors without O or Cu, at measured cells, its mean error was 0.16 eV, and plain HSE06's 0.22. Many oxides' gaps are 0.5 to 1 eV too wide. The DFT code gives the permittivity, the screening and the levels. Our own scripts fit the range, and find the band edges, taking levels between the k-mesh's points from a like hybrid of shorter range."}, "notes": ["The DFT code calculated the crystal as relaxed in r²SCAN, with no atom moved, and made its orbitals self-consistent in the dielectric-dependent hybrid DD-RSH-CAM. Here its share of exact exchange falls from 100% at short range to 25.8% at long range, and the rest is PBE's. The share is half way down when two electrons are 0.36 Å apart.", "The share at long range is the inverse of the electronic permittivity, which by perturbation theory in r²SCAN is 3.88."], "structure": {"cell": {"a": 5.544}, "sites": [["Ba", "4a", 0, 0, 0], ["O", "4b", 0.5, 0.5, 0.5]], "relaxed_in": "r²SCAN", "starting_structure": "a measured one from the Crystallography Open Database"}, "values": {"band_gap_by_DD-RSH-CAM_in_eV": 4.55, "excess_of_the_least_direct_gap_over_the_band_gap_by_DD-RSH-CAM_in_eV": 0, "electronic_permittivity_by_r²SCAN": 3.88, "inverse_range_of_the_screening_in_Å⁻¹": 1.34}, "notes_on_the_results": {"notes": ["The inverse range, μ = 1.34 Å⁻¹, is fitted to the screening, as calculated at 168 wavevectors in the random-phase approximation on r²SCAN's bands.", "Band gap in DD-RSH-CAM, with spin–orbit coupling: 4.55 eV, direct, at X. Without the coupling the band gap is 4.58 eV."]}, "run_times": {"this_calculation": ["r²SCAN DFPT permittivity and Born charges with their ground state (2 atoms, 7×7×7 k-mesh): 3 s on 4 vCPUs (Intel Xeon).", "RPA@r²SCAN dielectric matrix at one q-point with its ground state (2 atoms, 2×2×2 k-mesh, 382 empty bands, 150 eV screening cutoff): 8 s on 4 vCPUs (Intel Xeon).", "DD-RSH-CAM single point (2 atoms, 6×6×6 k-mesh): 4 s on 16 vCPUs (Intel Xeon).", "DD-RSH-CAM's screened stand-in single point with band energies (2 atoms, 6×6×6 k-mesh, bands at 1 k-point): 6 s on 16 vCPUs (Intel Xeon).", "r²SCAN+SOC single point with band energies (2 atoms, 5×5×5 k-mesh, with a search for the band edges over many further k-points): 4 s on 4 vCPUs (Intel Xeon).", "DD-RSH-CAM+SOC single point (2 atoms, 6×6×6 k-mesh): 11 s on 16 vCPUs (Intel Xeon).", "Together these used 6.6 vCPU-minutes."]}}